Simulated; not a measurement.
{"formula": "Hf2FeCo", "space_group": "P4/mmm", "property": "Bader charges", "method": {"name": "r²SCAN, with Bader's analysis of the density", "program": "our DFT code", "known_error": "In our tests on over 100 crystals, our DFT code's and VASP's mean charges of an element differed by 0.01 e in the median, and by about 0.3 e at most, in perchlorates, where our DFT code's match a calculation with all the electrons."}, "notes": ["A Bader charge is not an oxidation state: in a salt it's usually smaller, and in an alloy it also counts how the atoms share the space.", "Our own script averages the atoms' charges, and gives any maximum of the density on a bond between two like atoms of a non-metal or metalloid to those atoms.", "Electrons between the atoms, as in an electride, count as an atom's unless the density has a maximum there.", "The values leave out spin–orbit coupling.", "The remaining notes are on the crystal's structure and ground state.", "r²SCAN puts the magnetic metals Cr, Fe and Co too low in energy beside many of their compounds, so one that has been made can seem unstable, most of all where that element is among its competing phases.", "r²SCAN can give a metal moments that are too large, or that the real one lacks, and can choose the wrong order."], "structure": {"cell": {"a": 4.459, "c": 3.154}, "sites": [["Hf", "2e", 0, 0.5, 0.5], ["Fe", "1a", 0, 0, 0], ["Co", "1c", 0.5, 0.5, 0]], "relaxed_in": "r²SCAN", "starting_structure": "a calculated one from the Alexandria database"}, "values": {"mean_charges_e": {"Hf": 1.32, "Fe": -1.3, "Co": -1.35}, "mean_basin_volumes_Å3": {"Hf": 14.0, "Fe": 17.3, "Co": 17.4}}, "ground_state": {"method": "r²SCAN", "program": "our DFT code", "energy_above_hull_meV_per_atom": 29, "magnetic_order": "ferromagnetic"}, "notes_on_the_results": {"notes": ["The remaining notes are on the crystal's structure and ground state.", "Another structure of this formula, one built by analogy with a form of Hf₂FeRh, in space group Fm-3m, lies 5 meV per atom below the crystal."]}, "run_times": {"this_property": ["Our DFT code, r²SCAN single point with Bader charges (4 atoms, 3,456 k-points, spin-polarised): 3.3 min on 4 vCPUs (Intel Xeon)."]}}